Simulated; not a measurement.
{"formula": "Zr3SnO8", "space_group": "P-43m", "property": "Seebeck coefficient against doping and temperature", "of": {"carriers": "holes"}, "method": {"name": "Boltzmann equation at a constant relaxation time, on r²SCAN's bands with spin–orbit coupling", "program": "The DFT code and BoltzTraP2 26.3.1", "known_error": "In our only tests with gaps over 1 eV in r²SCAN, on three oxides and TiCoSb, whose gaps reach 2.2 eV, it fell short of all 14 measured coefficients, typically by a third."}, "notes": ["BoltzTraP2 interpolated the bands from 90 k-points that symmetry leaves distinct, and misses further points near the edges by about 2 meV.", "Each mass is that of one parabolic band with as many holes and the same conductivity or Seebeck coefficient.", "While one sign of carrier conducts, the coefficient depends on how the relaxation time changes with energy, and not on its length. The second set of values has scattering in proportion to the density of states, which in doped crystals missed measurements by more, nearly always falling short, and sometimes had the wrong sign.", "Doping only moves the Fermi level in the static crystal's bands, which is crude at 10²¹ per cm³. Phonon drag and polarons are left out, and whether the crystal can be so doped or so heated isn't calculated.", "The remaining notes are on the crystal's structure and ground state.", "The gap in r²SCAN is typically 20 to 30% too narrow, by our tests."], "caution": "Some of these results are doubtful; see the notes after them.", "structure": {"cell": {"a": 5.128}, "sites": [["Zr", "3c", 0, 0.5, 0.5], ["Sn", "1a", 0, 0, 0], ["O", "4e", 0.2219, 0.2219, 0.2219], ["O", "4e", 0.711, 0.711, 0.711]], "relaxed_in": "r²SCAN", "starting_structure": "a calculated one from the Alexandria database"}, "values": {"net_doping_per_cm3": [1e+18, 1e+19, 1e+20, 1e+21], "seebeck_coefficient_microvolt_per_K": {"300 K": [834, 635, 437, 242], "600 K": [883, 685, 486, 287], "900 K": [905, 706, 508, 308]}, "seebeck_coefficient_with_scattering_by_density_of_states_microvolt_per_K": {"300 K": [815, 617, 420, 237], "600 K": [890, 691, 493, 295], "900 K": [912, 714, 515, 316]}, "conductivity_over_relaxation_time_1e18_per_ohm_m_s": {"300 K": [0.0073, 0.072, 0.72, 7.1], "600 K": [0.0069, 0.069, 0.69, 6.9], "900 K": [0.0066, 0.066, 0.66, 6.5]}, "fermi_level_below_the_valence_band_top_eV": {"300 K": [-0.19, -0.13, -0.07, 0.0], "600 K": [-0.42, -0.31, -0.19, -0.06], "900 K": [-0.67, -0.49, -0.31, -0.13]}, "conductivity_mass_in_electron_masses": {"300 K": [3.9, 3.9, 3.9, 3.9], "600 K": [4.1, 4.1, 4.1, 4.1], "900 K": [4.3, 4.3, 4.3, 4.3]}, "seebeck_mass_in_electron_masses": {"300 K": [14, 14, 14, 14], "600 K": [10, 10, 10, 9.9], "900 K": [8.0, 8.1, 8.0, 7.8]}, "highest_power_factor_over_relaxation_time_1e10_W_per_m_K2_s": {"300 K": 42, "600 K": 57, "900 K": 62}, "doping_at_that_power_factor_per_cm3": {"300 K": 1e+21, "600 K": 1e+21, "900 K": 1e+21}, "seebeck_coefficient_at_that_power_factor_microvolt_per_K": {"300 K": 242, "600 K": 287, "900 K": 308}, "gap_of_these_bands_eV": 4.63}, "ground_state": {"method": "r²SCAN", "program": "dft", "energy_above_hull_meV_per_atom": 48, "magnetic_order": "none"}, "notes_on_the_results": {"notes": ["The bands have a gap of 4.63 eV, against a gap of 4.63 eV without spin–orbit coupling.", "Within 0.3 eV of their top, the valence bands have maxima at X (3 valleys, shared by 2 bands) and at Γ (one valley, 0.06 eV lower). Valleys with a barrier of under 15 meV between them count as one.", "The highest power factor is sought among the dopings of 10¹⁷ to 10²¹ per cm³ that give the coefficient the carriers' own sign, and leave the Fermi level within 0.5 eV of the gap. At 300, 600 and 900 K it is still rising at one of those limits."]}, "run_times": {"this_property": ["r²SCAN+SOC single point with band energies, 3 runs (12 atoms, 5×5×5 k-mesh): from 9 s (bands at 20 k-points) to 17 s (bands at 83 k-points) on 16 vCPUs (AMD EPYC), summing to 35 s.", "BoltzTraP2, band interpolation and Boltzmann transport (12 atoms, 34 bands, 90 irreducible k-points): 11 s on 4 vCPUs (AMD EPYC).", "BoltzTraP2, band interpolation and search for valleys (12 atoms, 34 bands, 90 irreducible k-points): 4 s on 4 vCPUs (AMD EPYC).", "Together these used 10 vCPU-minutes."]}}